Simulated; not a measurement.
{"property": "formation energy and charge levels of a defect in a 2D semiconductor or insulator", "host": "monolayer SnS₂ (1T)", "formula": "SnS2", "defect": "an adatom of La", "symbol": "La_ad", "series": ["Adatoms on monolayer SnS₂, with what is put in changing", "Monolayers with La as an adatom, with the host changing"], "method": "Plane-wave PAW DFT in our DFT code, on a free-standing monolayer that repeats only in its plane, with no symmetry and no vibrations. r²SCAN+rVV10 made 84 rough relaxations in a cell of 36 sites at one k-point, from different sites, remade bonds, random moves and net spins, and from the lowest neutral shapes among 120 relaxations in a learned potential. The search had no starts from the learned potential PET-MAD. In 3,051 other cases its starts gave a neutral form over 0.1 eV (4% of a typical gap) below the other first starts' in 1.0%, and such a form of another defect in 2.4%. That test covered only neutral states. r²SCAN+rVV10 relaxed the lowest few at each charge in the main cell of 108 sites at Γ, and HSE06, which has no dispersion here, relaxed the lowest few of those, and each charge's shape at the next. r²SCAN+rVV10 also tried HSE06's lowest. rev-vdW-DF2 relaxed only r²SCAN+rVV10's lowest, or failing that HSE06's. Each of these three functionals has its own lattice, which is held. Forces were brought under 0.025 eV/Å. The charges from −2 to +2 were tried. The screened hybrid is a single point on HSE06's structure. It is r²SCAN with a share of exact exchange that follows the sheet's calculated screening, from 13% at short range to 100% at long range. Spin–orbit coupling is only in the values that name it, which are single points with any moment along the normal. Each listed charge's lowest state in the main cell was tested by our DFT code's search for lower electronic states. A charged cell is corrected to a lone defect by our own form of the dielectric-slab correction (after Komsa and others, Phys. Rev. X 4, 031044), with r²SCAN+rVV10's static polarisabilities and the far atoms' potentials.", "lab_check_and_known_error": "This kind missed its lab check for levels, sites and ionisation energies, and passed it for the type of doping. The levels were measured by tunnelling in Mo and W dichalcogenides on substrates, while these sheets are free, and are themselves uncertain by 0.1 to 0.35 eV. With spin–orbit shifts added, HSE06's one-electron levels missed 21 measured depths by 0.30 eV on average (14% of the gap, against a mark of 10%), mostly by being shallower, and ordered 87% of clearly different pairs rightly. Its charge transition levels missed 12 by 0.29 eV (15%), the screened hybrid's by 0.27 (14%), and both ordered only 55% rightly. HSE06 had the measured type of doping in 24 of 26 cases, and the site, shape or spin in 10 of 14, some of them measured on thicker crystals, and two hosts' ionisation energies missed by 3% on average. Before doubtful measurements were set aside those were 25 of 29, 10 of 15 and, for three hosts, 6%. No formation energy was checked against a measurement. In r²SCAN+rVV10, and mostly in Mo and W dichalcogenides, a cell about twice as large moved formation energies and levels by 0.02 eV on average (under 1% of the mean energy or gap), though a shallow carrier's can move by 0.2. In that functional VASP repeated 49 formation energies to 0.02 eV on average (0.7% of their mean size), and 99 levels to under 0.01 eV (0.3% of the gap). In 59 cases from across this kind, a search with three times the starts found an HSE06 state that was over 0.1 eV lower (4% of a typical gap) at 10 of 195 charges, by up to 0.85 eV, though at none in a Mo or W dichalcogenide.", "definitions": "A defect counts as named while its guests stay near their sites and no other atom leaves its own by most of a bond. Other defects of the same atoms, such as swaps, weren't searched in full. Charge transition levels are thermodynamic, between the lowest shapes and spins found at each charge, and include the weakly screened energy of charging a sheet in vacuum. Of the band gaps, only the screened hybrid's and G₀W₀'s have that energy too, so a level just beyond another method's edge (a negative depth) can be inside a free sheet's gap. The screened hybrid's depths can be a few tenths of an eV too large, as its gap is mostly wider than G₀W₀'s and lacks spin–orbit coupling. A substrate or a dielectric would narrow the gap, and make donors and acceptors shallower. A carrier spreads over the cell if its mean weight on the outer half of the atoms is over 60% of that on all. A charge that is only such a carrier isn't counted, and a method that doesn't hold a charge has no value for its levels. A defect that is positive at mid-gap acts as a donor, and one that is negative as an acceptor, while a neutral one may still be a deep trap. There two charges are given where a level lies within 0.1 eV, and a neutral defect's spread carrier counts as given up. The screening length is 2π times the in-plane polarisability. One-electron levels are Kohn–Sham eigenvalues above that method's valence band, aligned by the far atoms with no charge correction. They're among the ten bands on either side of the last filled one, less those that spread over the cell. Without spin or spin–orbit coupling each holds two electrons. HSE06's solid reservoirs have r²SCAN+rVV10's cells, which are scaled to its own minimum unless they hold layers, chains or molecules. In a limit that is rich in one of the host's elements, the monolayer sets the other's, and no further compound is considered. A method in which the monolayer is unstable against its elements has no such limits. Heights count from the bent sheet, and nearest atoms are in Å from the defect's middle, with z along the normal. Moments are Hirshfeld's. A small v is a vacancy.", "notes": ["At the charge -2, r²SCAN+rVV10 didn't hold a further electron at the defect.", "The charge +3 wasn't tried, and may be stable too."], "host_values": {"lattice_constants_Å": {"HSE06": [3.66], "r²SCAN+rVV10": [3.655], "rev-vdW-DF2": [3.683]}, "bonds_in_HSE06_Å": {"Sn–S": [2.56]}, "band_gap_eV": {"HSE06": 2.52, "screened hybrid": 3.58, "r²SCAN+rVV10": 1.95, "rev-vdW-DF2": 1.48, "r²SCAN+rVV10 with spin–orbit coupling": 1.96, "G₀W₀ from r²SCAN, on HSE06's structure": 3.38}, "valence_band_from_the_vacuum_eV": {"HSE06": -7.44, "screened hybrid": -8.03, "r²SCAN+rVV10": -7.11, "rev-vdW-DF2": -6.95, "r²SCAN+rVV10 with spin–orbit coupling": -7.11}, "static_screening_length_in_r²SCAN+rVV10_Å": 46.2, "carriers_trapped_by_the_perfect_sheet": {"about": "In the same cells and methods, the sheet with no defect was searched for a pair of holes or of electrons that traps itself, from joined atoms and broken bonds, and in HSE06 for a single carrier, from a few distortions. A positive depth means that they are lower trapped than in the band, and a negative one that the state is metastable. No barrier to trapping was calculated, and none of this was checked against a measurement.", "states": [{"carriers": "two holes", "structure_in_HSE06": "Of the host's atoms, these have drawn together: S–S from 3.66 to 2.11 Å. Of the host's atoms, these have drawn apart: S–Sn from 2.56 to 3.73 Å and S–Sn from 2.56 to 3.74 Å. The sheet bends by 0.2 Å across the cell.", "transition": "(+2/0)", "above_the_valence_band_eV": {"HSE06": 0.08, "screened hybrid": 0.51, "r²SCAN+rVV10": -0.37}}]}, "formation_energy_eV_per_formula_unit": {"HSE06": -1.36, "r²SCAN+rVV10": -1.38, "rev-vdW-DF2": -1.11}}, "formation_energy_when_neutral_eV": {"caution": "Some of these results are doubtful; see the notes after them.", "from double-hcp La": {"HSE06": -2.01, "r²SCAN+rVV10": -2.12, "rev-vdW-DF2": -2.38}, "notes_on_the_results": {"caution": ["A carrier spreads over the cell, so this value depends on the cell's size. In r²SCAN+rVV10 it moves by +0.22 eV from Γ to the zone's boundary."]}}, "energy_released_as_the_free_neutral_atom_joins_the_sheet_eV": {"HSE06": 5.92, "r²SCAN+rVV10": 6.35, "rev-vdW-DF2": 6.75}, "charge_with_the_Fermi_level_at_mid_gap": {"HSE06": "+1", "screened hybrid": "+1", "r²SCAN+rVV10": "+1", "rev-vdW-DF2": "+1"}, "charges_stable_within_the_gap": {"HSE06": [2, 1, 0], "screened hybrid": [2, 1, 0, -1]}, "charge_transition_levels": [{"transition": "(+2/+1)", "from_the_vacuum_eV": {"HSE06": -7.15, "screened hybrid": -7.19, "r²SCAN+rVV10": -7.12, "rev-vdW-DF2": -7.21, "r²SCAN+rVV10 with spin–orbit coupling": -7.12}, "above_the_valence_band_eV": {"HSE06": 0.29, "screened hybrid": 0.83, "r²SCAN+rVV10": 0.0, "rev-vdW-DF2": -0.26, "r²SCAN+rVV10 with spin–orbit coupling": -0.01}, "below_the_conduction_band_eV": {"HSE06": 2.24, "screened hybrid": 2.75, "r²SCAN+rVV10": 1.96, "rev-vdW-DF2": 1.75, "r²SCAN+rVV10 with spin–orbit coupling": 1.96}}, {"transition": "(+1/0)", "caution": "Some of these results are doubtful; see the notes after them.", "from_the_vacuum_eV": {"HSE06": -5.33, "screened hybrid": -5.31, "r²SCAN+rVV10": -5.53, "rev-vdW-DF2": -5.81, "r²SCAN+rVV10 with spin–orbit coupling": -5.52}, "above_the_valence_band_eV": {"HSE06": 2.12, "screened hybrid": 2.71, "r²SCAN+rVV10": 1.59, "rev-vdW-DF2": 1.13, "r²SCAN+rVV10 with spin–orbit coupling": 1.59}, "below_the_conduction_band_eV": {"HSE06": 0.41, "screened hybrid": 0.87, "r²SCAN+rVV10": 0.37, "rev-vdW-DF2": 0.35, "r²SCAN+rVV10 with spin–orbit coupling": 0.37}, "notes_on_the_results": {"caution": ["A carrier spreads over the cell, so this is a shallow, band-like level whose depth is mostly set by the cell's size, above all in the screened hybrid. In r²SCAN+rVV10 it moves by +0.18 eV from Γ to the zone's boundary."]}}, {"transition": "(0/-1)", "caution": "Some of these results are doubtful; see the notes after them.", "from_the_vacuum_eV": {"HSE06": -4.77, "screened hybrid": -4.82}, "above_the_valence_band_eV": {"HSE06": 2.67, "screened hybrid": 3.2}, "below_the_conduction_band_eV": {"HSE06": -0.15, "screened hybrid": 0.38}, "notes_on_the_results": {"caution": ["A carrier spreads over the cell at one of the two charges, so this value depends on the cell's size."]}}], "agreement_of_the_methods": "HSE06, r²SCAN+rVV10 and rev-vdW-DF2 agree on the sign of the formation energy from the elements, and span 0.37 eV, or 16% of the largest. HSE06, screened hybrid, r²SCAN+rVV10 and rev-vdW-DF2 agree on its charge at mid-gap. From the vacuum, the 4 functionals' (+2/+1) levels span 0.09 eV, or 4% of HSE06's gap. From the vacuum, the 4 functionals' (+1/0) levels span 0.50 eV, or 20% of HSE06's gap. From the vacuum, the 2 functionals' (0/-1) levels span 0.05 eV, or 2% of HSE06's gap.", "states": [{"charge": 2, "method": "HSE06", "net_spin_μB": 1, "structure": "One La lies 1.50 Å beyond the sheet's outer plane of atoms, in line with a site of Sn along the normal, with 3 S at 2.68 Å and 1 Sn at 3.25 Å.", "largest_moments_μB": ["Sn 0.23", "S 0.13", "S 0.13", "S 0.13", "La 0.07", "S 0.06", "S 0.06"], "Bader_charges_e": ["La +1.90"], "one_electron_levels_in_the_gap_eV": {"HSE06": ["1.03: up, filled, 65% on S, 28% on Sn, 7% on La", "1.88: down, empty, 63% on S, 31% on Sn, 6% on La"], "r²SCAN+rVV10 with spin–orbit coupling": ["0.92: filled", "1.37: empty"]}, "charge_correction_eV": 2.95, "nearest_atoms": ["La 0.00 0.00 3.00", "S 0.00 2.32 1.66", "S -2.01 -1.16 1.66", "S 2.01 -1.16 1.66", "Sn 0.00 0.00 -0.25"]}, {"charge": 1, "method": "HSE06", "net_spin_μB": 0, "structure": "One La lies 1.25 Å beyond the sheet's outer plane of atoms, in line with a site of Sn along the normal, with 3 S at 2.72 Å and 1 Sn at 3.04 Å. Of the host's atoms, these have drawn apart: S–Sn from 2.56 to 3.22 Å and S–Sn from 2.56 to 3.23 Å (×2).", "Bader_charges_e": ["La +1.81"], "one_electron_levels_in_the_gap_eV": {"HSE06": ["0.75: filled, 61% on S, 28% on Sn, 11% on La"], "r²SCAN+rVV10 with spin–orbit coupling": ["0.68 (×2): filled"]}, "charge_correction_eV": 0.82, "nearest_atoms": ["La 0.00 0.00 2.79", "S 0.00 2.51 1.75", "S 2.18 -1.26 1.77", "S -2.18 -1.26 1.76", "Sn 0.00 -0.01 -0.26"]}, {"charge": 0, "method": "HSE06", "net_spin_μB": 1, "structure": "One La lies 1.23 Å beyond the sheet's outer plane of atoms, in line with a site of Sn along the normal, with 3 S at 2.70 (×2) and 2.72 Å and 1 Sn at 3.04 Å. Of the host's atoms, these have drawn apart: S–Sn from 2.56 to 3.24 Å (×3).", "Bader_charges_e": ["La +1.78"], "electrons_spread_over_the_cell": 1, "one_electron_levels_in_the_gap_eV": {"HSE06": ["0.74: up, filled, 60% on S, 28% on Sn, 12% on La", "0.75: down, filled, 60% on S, 28% on Sn, 12% on La"], "r²SCAN+rVV10 with spin–orbit coupling": ["0.67 (×2): filled"]}, "nearest_atoms": ["La 0.00 0.00 2.75", "S 2.19 -1.24 1.76", "S 0.03 2.51 1.75", "S -2.18 -1.26 1.74", "Sn 0.01 0.00 -0.29"]}, {"charge": -1, "method": "HSE06", "net_spin_μB": 0, "structure": "One La lies 1.20 Å beyond the sheet's outer plane of atoms, in line with a site of Sn along the normal, with 3 S at 2.61, 2.73 and 2.75 Å and 1 Sn at 3.08 Å. Of the host's atoms, these have drawn apart: S–Sn from 2.56 to 3.03 Å, S–Sn from 2.56 to 3.04 Å, S–Sn from 2.56 to 3.24 Å, S–Sn from 2.56 to 3.37 Å and S–Sn from 2.56 to 3.53 Å. The sheet bends by 0.2 Å across the cell.", "Bader_charges_e": ["La +1.76"], "one_electron_levels_in_the_gap_eV": {"HSE06": ["0.19: filled, 93% on S, 7% on Sn", "0.80: filled, 60% on S, 29% on Sn, 11% on La", "1.69: filled, 67% on S, 31% on Sn"]}, "charge_correction_eV": 0.41, "nearest_atoms": ["La 0.00 0.00 2.74", "S 2.40 -0.85 2.18", "S 0.04 2.54 1.75", "S -2.20 -1.25 1.68", "Sn 0.05 -0.10 -0.34"]}], "lowest_neutral_shapes_of_the_search": [{"method": "r²SCAN+rVV10, roughly, in the small cell", "above_the_lowest_eV": 0.0, "net_spin_μB": 1, "structure": "One La lies 1.24 Å beyond the sheet's outer plane of atoms, in line with a site of Sn along the normal, with 3 S at 2.66, 2.69 and 2.74 Å and 1 Sn at 3.05 Å. Of the host's atoms, these have drawn apart: S–Sn from 2.57 to 3.20 Å, S–Sn from 2.57 to 3.27 Å and S–Sn from 2.57 to 3.28 Å."}, {"method": "r²SCAN+rVV10, roughly, in the small cell", "above_the_lowest_eV": 1.4, "net_spin_μB": 3, "structure": "One La lies 1.78 Å beyond the sheet's outer plane of atoms, in line with a site of S on the sheet's far side along the normal, with 3 S at 2.66 (×2) and 2.67 Å and 3 Sn at 3.96 Å."}], "run_times": ["r²SCAN+rVV10 single point in our DFT code (36 atoms): 12 s on 4 vCPUs (AMD EPYC).", "r²SCAN+rVV10 rough relaxations of the search, up to eight in turn, in our DFT code, 17 runs (37 atoms): 62 to 5,727 s each on 4 vCPUs (AMD EPYC 9755).", "relaxations with a learned potential, and not DFT (37 atoms): 6 s on one shared H100.", "r²SCAN+rVV10 single point in our DFT code, 5 runs (108 to 109 atoms): 27 to 144 s each on 16 vCPUs (AMD EPYC, AMD EPYC 9755).", "r²SCAN+rVV10 relaxation in our DFT code, 9 runs (109 atoms): 165 to 392 s each on 16 vCPUs (AMD EPYC 9755).", "HSE06 single point in our DFT code (108 atoms): 14 s on one H100.", "HSE06 relaxation in our DFT code, 7 runs (109 atoms): 14 to 28 s each on one H100.", "HSE06 search for a lower electronic state in our DFT code, 4 runs (109 atoms): 25 to 36 s each on one H100.", "r²SCAN+rVV10 search for a lower electronic state in our DFT code, 3 runs (109 atoms): 181 to 285 s each on 16 vCPUs (AMD EPYC 9755, Intel Xeon 6975P-C).", "screened hybrid single point in our DFT code (108 atoms): 26 s on one H200.", "screened hybrid single point with a search for a lower electronic state in our DFT code, 4 runs (109 atoms): 34 to 79 s each on one H100.", "rev-vdW-DF2 single point in our DFT code (108 atoms): 23 s on 16 vCPUs (AMD EPYC).", "rev-vdW-DF2 relaxation with a search for a lower electronic state in our DFT code, 4 runs (109 atoms): 241 to 340 s each on 16 vCPUs (AMD EPYC 9755).", "r²SCAN+rVV10 spin–orbit single point in our DFT code (108 atoms): 13 s on one H200.", "r²SCAN+rVV10 spin–orbit single point with a search for a lower electronic state in our DFT code, 3 runs (109 atoms): 15 to 28 s each on one H100."]}